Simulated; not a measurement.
{"series": "GaN with 8 X on cation sites, in a cell of 48 formula units, as a film at -3% strain", "what_changes": "the element X", "about": "These values are gathered from the members' own records, and the series may have further members that aren't given here. A pair of members is compared in the methods that have both. The methods disagree on it if two put it in opposite orders, each by more than any stated margin, and it's otherwise too close to tell if one is within that margin. Signs are counted likewise. A percentage is null where the mean size is within the margin. Agreement between methods doesn't show that they're right.", "quantities": [{"quantity": "the wurtzite phase's gap, in eV", "methods_and_checks": ["DFT, from structures that the learned potential PET-MAD proposed. Each semilocal functional has its own relaxations, and any other method is a single point on those of r²SCAN+rVV10. A film is a bulk cell, strained from its own composition's stress-free wurtzite phase. The gap counts a defect's level. The nearest checks against measurements follow. The HSE06 gap, against AlScN, AlBN, AlYN and ZnMgO films: 12% off on 13 values (mark 10%); the changes are 39% off; 7 of 8 go the right way. This missed our marks."], "members": [{"member": "Sc", "r²SCAN+rVV10": 2.86, "r²SCAN": 2.86, "PBEsol": 2.39, "LDA": 2.61, "HSE06": 3.74}, {"member": "B", "r²SCAN+rVV10": 2.84, "r²SCAN": 2.84, "PBEsol": 2.35, "LDA": 2.58, "HSE06": 3.78}, {"member": "Y", "r²SCAN+rVV10": 2.37, "r²SCAN": 2.39, "PBEsol": 1.92, "LDA": 2.09, "HSE06": 3.28}, {"member": "Gd", "r²SCAN+rVV10": 2.25, "r²SCAN": 2.26, "PBEsol": 1.8, "LDA": 1.97, "HSE06": 3.13}, {"member": "La", "r²SCAN+rVV10": 1.64, "r²SCAN": 1.65, "PBEsol": 1.2, "LDA": 1.34, "HSE06": 2.52}, {"member": "Lu", "r²SCAN+rVV10": 2.58, "r²SCAN": 2.58, "PBEsol": 2.11, "LDA": 2.33, "HSE06": 3.44}, {"member": "In", "r²SCAN+rVV10": 1.8, "r²SCAN": 1.81, "PBEsol": 1.37, "LDA": 1.56, "HSE06": 2.68}], "agreement": {"margin": 0.03, "all methods": {"on_each_member's_sign": {"agree": 7, "disagree": 0}, "on_each_pair's_order": {"agree": 20, "disagree": 1}}, "r²SCAN against r²SCAN+rVV10": {"on_each_member's_sign": {"agree": 7, "disagree": 0}, "on_each_pair's_order": {"agree": 20, "disagree": 0, "too_close_to_tell": 1}, "mean_difference": 0.00714, "mean_absolute_difference_as_percent_of_the_mean_size": 0.3, "mean_absolute_difference_in_changes_between_members_as_percent_of_their_mean_size": 1.5}, "PBEsol against r²SCAN+rVV10": {"on_each_member's_sign": {"agree": 7, "disagree": 0}, "on_each_pair's_order": {"agree": 20, "disagree": 0, "too_close_to_tell": 1}, "mean_difference": -0.457, "mean_absolute_difference_as_percent_of_the_mean_size": 19.6, "mean_absolute_difference_in_changes_between_members_as_percent_of_their_mean_size": 4.3}, "LDA against r²SCAN+rVV10": {"on_each_member's_sign": {"agree": 7, "disagree": 0}, "on_each_pair's_order": {"agree": 20, "disagree": 0, "too_close_to_tell": 1}, "mean_difference": -0.266, "mean_absolute_difference_as_percent_of_the_mean_size": 11.4, "mean_absolute_difference_in_changes_between_members_as_percent_of_their_mean_size": 4.4}, "HSE06 against r²SCAN+rVV10": {"on_each_member's_sign": {"agree": 7, "disagree": 0}, "on_each_pair's_order": {"agree": 20, "disagree": 0, "too_close_to_tell": 1}, "mean_difference": 0.89, "mean_absolute_difference_as_percent_of_the_mean_size": 38.1, "mean_absolute_difference_in_changes_between_members_as_percent_of_their_mean_size": 4.9}}}, {"quantity": "the barrier to uniform reversal by the layered hexagonal structure, in meV per formula unit", "methods_and_checks": ["DFT, from structures that the learned potential PET-MAD proposed. Each semilocal functional has its own relaxations, and any other method is a single point on those of r²SCAN+rVV10. A film is a bulk cell, strained from its own composition's stress-free wurtzite phase. A barrier is its top over the starting state, so it leaves out the larger climb from any lower structure on the way. Barriers have no measured values. The nearest checks against measurements follow, for r²SCAN+rVV10. The steepest slope of a uniform reversal's energy against its polarisation, in stress-free cells, against alloy films' coercive fields: 4.0 times as large on 9 values (mark 50%). This missed our marks. In clamped AlScN it's 6 times. Films switch by nuclei and moving walls. That slope's relative changes, against those of coercive fields: the changes are 39% off; 12 of 14 go the right way. This met our marks."], "members": [{"member": "Sc", "r²SCAN+rVV10": 605.1, "r²SCAN": 583.0, "PBEsol": 570.2, "LDA": 601.7, "HSE06": 589.3}, {"member": "B", "r²SCAN+rVV10": 465.2, "r²SCAN": 429.6, "PBEsol": 452.5, "LDA": 491.8, "HSE06": 431.1}, {"member": "Y", "r²SCAN+rVV10": 551.1, "r²SCAN": 531.0, "PBEsol": 520.5, "LDA": 548.5, "HSE06": 539.1}, {"member": "Gd", "r²SCAN+rVV10": 547.7, "r²SCAN": 522.4, "PBEsol": 516.0, "LDA": 548.4, "HSE06": 521.7}, {"member": "La", "r²SCAN+rVV10": 467.5, "r²SCAN": 439.6, "PBEsol": 441.0, "LDA": 467.0, "HSE06": 447.1}, {"member": "Lu", "r²SCAN+rVV10": 578.9, "r²SCAN": 555.7, "PBEsol": 545.5, "LDA": 578.8, "HSE06": 556.9}, {"member": "In", "r²SCAN+rVV10": 666.6, "r²SCAN": 638.9, "PBEsol": 627.8, "LDA": 666.6, "HSE06": 644.0}], "agreement": {"margin": 2.0, "all methods": {"on_each_member's_sign": {"agree": 7, "disagree": 0}, "on_each_pair's_order": {"agree": 19, "disagree": 1, "too_close_to_tell": 1}}, "r²SCAN against r²SCAN+rVV10": {"on_each_member's_sign": {"agree": 7, "disagree": 0}, "on_each_pair's_order": {"agree": 21, "disagree": 0}, "mean_difference": -26.0, "mean_absolute_difference_as_percent_of_the_mean_size": 4.7, "mean_absolute_difference_in_changes_between_members_as_percent_of_their_mean_size": 6.9}, "PBEsol against r²SCAN+rVV10": {"on_each_member's_sign": {"agree": 7, "disagree": 0}, "on_each_pair's_order": {"agree": 20, "disagree": 1}, "mean_difference": -29.8, "mean_absolute_difference_as_percent_of_the_mean_size": 5.4, "mean_absolute_difference_in_changes_between_members_as_percent_of_their_mean_size": 10.8}, "LDA against r²SCAN+rVV10": {"on_each_member's_sign": {"agree": 7, "disagree": 0}, "on_each_pair's_order": {"agree": 19, "disagree": 1, "too_close_to_tell": 1}, "mean_difference": 2.96, "mean_absolute_difference_as_percent_of_the_mean_size": 0.9, "mean_absolute_difference_in_changes_between_members_as_percent_of_their_mean_size": 10.7}, "HSE06 against r²SCAN+rVV10": {"on_each_member's_sign": {"agree": 7, "disagree": 0}, "on_each_pair's_order": {"agree": 21, "disagree": 0}, "mean_difference": -21.8, "mean_absolute_difference_as_percent_of_the_mean_size": 3.9, "mean_absolute_difference_in_changes_between_members_as_percent_of_their_mean_size": 9.8}}}, {"quantity": "the barrier on the lowest free path found, in meV per formula unit", "methods_and_checks": ["DFT, from structures that the learned potential PET-MAD proposed. Each semilocal functional has its own relaxations, and any other method is a single point on those of r²SCAN+rVV10. A film is a bulk cell, strained from its own composition's stress-free wurtzite phase. A barrier is its top over the starting state, so it leaves out the larger climb from any lower structure on the way. On a free path the rows of atoms needn't reverse in step, so its barrier depends on the cell's size. The main method is r²SCAN+rVV10. The other methods have only the saddle that is highest in the main one. Barriers have no measured values. The nearest checks against measurements follow, for r²SCAN+rVV10. The steepest slope of a uniform reversal's energy against its polarisation, in stress-free cells, against alloy films' coercive fields: 4.0 times as large on 9 values (mark 50%). This missed our marks. In clamped AlScN it's 6 times. Films switch by nuclei and moving walls. That slope's relative changes, against those of coercive fields: the changes are 39% off; 12 of 14 go the right way. This met our marks."], "members": [{"member": "Sc", "r²SCAN+rVV10": 116.5, "r²SCAN": 109.3, "PBEsol": 108.2, "LDA": 115.9, "HSE06": 106.0}, {"member": "B", "r²SCAN+rVV10": 118.8, "r²SCAN": 110.3, "PBEsol": 115.0, "LDA": 124.9, "HSE06": 107.7}, {"member": "Y", "r²SCAN+rVV10": 99.0, "r²SCAN": 92.8, "PBEsol": 93.1, "LDA": 100.0, "HSE06": 90.4}, {"member": "Gd", "r²SCAN+rVV10": 99.3, "r²SCAN": 93.2, "PBEsol": 93.2, "LDA": 100.1, "HSE06": 90.1}, {"member": "La", "r²SCAN+rVV10": 74.1, "r²SCAN": 70.3, "PBEsol": 69.2, "LDA": 73.4, "HSE06": 70.1}, {"member": "Lu", "r²SCAN+rVV10": 111.8, "r²SCAN": 105.0, "PBEsol": 104.9, "LDA": 112.9, "HSE06": 100.3}, {"member": "In", "r²SCAN+rVV10": 135.7, "r²SCAN": 127.5, "PBEsol": 126.4, "LDA": 136.0, "HSE06": 124.4}], "agreement": {"margin": 2.0, "all methods": {"on_each_member's_sign": {"agree": 7, "disagree": 0}, "on_each_pair's_order": {"agree": 19, "disagree": 0, "too_close_to_tell": 2}}, "r²SCAN against r²SCAN+rVV10": {"on_each_member's_sign": {"agree": 7, "disagree": 0}, "on_each_pair's_order": {"agree": 19, "disagree": 0, "too_close_to_tell": 2}, "mean_difference": -6.69, "mean_absolute_difference_as_percent_of_the_mean_size": 6.2, "mean_absolute_difference_in_changes_between_members_as_percent_of_their_mean_size": 8.0}, "PBEsol against r²SCAN+rVV10": {"on_each_member's_sign": {"agree": 7, "disagree": 0}, "on_each_pair's_order": {"agree": 20, "disagree": 0, "too_close_to_tell": 1}, "mean_difference": -6.46, "mean_absolute_difference_as_percent_of_the_mean_size": 6.0, "mean_absolute_difference_in_changes_between_members_as_percent_of_their_mean_size": 10.1}, "LDA against r²SCAN+rVV10": {"on_each_member's_sign": {"agree": 7, "disagree": 0}, "on_each_pair's_order": {"agree": 20, "disagree": 0, "too_close_to_tell": 1}, "mean_difference": 1.14, "mean_absolute_difference_as_percent_of_the_mean_size": 1.4, "mean_absolute_difference_in_changes_between_members_as_percent_of_their_mean_size": 10.1}, "HSE06 against r²SCAN+rVV10": {"on_each_member's_sign": {"agree": 7, "disagree": 0}, "on_each_pair's_order": {"agree": 19, "disagree": 0, "too_close_to_tell": 2}, "mean_difference": -9.46, "mean_absolute_difference_as_percent_of_the_mean_size": 8.8, "mean_absolute_difference_in_changes_between_members_as_percent_of_their_mean_size": 12.3}}}, {"quantity": "the polarisation that reverses by the layered hexagonal structure, in μC/cm²", "methods_and_checks": ["DFT, from structures that the learned potential PET-MAD proposed. Each semilocal functional has its own relaxations, and any other method is a single point on those of r²SCAN+rVV10. A film is a bulk cell, strained from its own composition's stress-free wurtzite phase. The nearest checks against measurements follow, for r²SCAN+rVV10. The polarisation, against the remanent one of AlScN, AlBN, AlYN, AlGdN, GaScN and ZnMgO films: 7% off on 15 values (mark 10%); the changes are 37% off; 6 of 6 go the right way. This met our marks."], "members": [{"member": "Sc", "r²SCAN+rVV10": 139.8, "r²SCAN": 138.9, "PBEsol": 139.6, "LDA": 142.6}, {"member": "B", "r²SCAN+rVV10": 153.7, "r²SCAN": 152.5, "PBEsol": 153.9, "LDA": 157.4}, {"member": "Y", "r²SCAN+rVV10": 135.1, "r²SCAN": 134.2, "PBEsol": 134.8, "LDA": 137.7}, {"member": "Gd", "r²SCAN+rVV10": 134.7, "r²SCAN": 133.7, "PBEsol": 134.3, "LDA": 137.2}, {"member": "La", "r²SCAN+rVV10": 133.6, "r²SCAN": 132.5, "PBEsol": 133.2, "LDA": 136.3}, {"member": "Lu", "r²SCAN+rVV10": 136.9, "r²SCAN": 136.0, "PBEsol": 136.6, "LDA": 139.6}, {"member": "In", "r²SCAN+rVV10": 142.1, "r²SCAN": 141.0, "PBEsol": 141.6, "LDA": 144.8}], "agreement": {"margin": 0.3, "all methods": {"on_each_member's_sign": {"agree": 7, "disagree": 0}, "on_each_pair's_order": {"agree": 21, "disagree": 0}}, "r²SCAN against r²SCAN+rVV10": {"on_each_member's_sign": {"agree": 7, "disagree": 0}, "on_each_pair's_order": {"agree": 21, "disagree": 0}, "mean_difference": -1.01, "mean_absolute_difference_as_percent_of_the_mean_size": 0.7, "mean_absolute_difference_in_changes_between_members_as_percent_of_their_mean_size": 1.9}, "PBEsol against r²SCAN+rVV10": {"on_each_member's_sign": {"agree": 7, "disagree": 0}, "on_each_pair's_order": {"agree": 21, "disagree": 0}, "mean_difference": -0.271, "mean_absolute_difference_as_percent_of_the_mean_size": 0.2, "mean_absolute_difference_in_changes_between_members_as_percent_of_their_mean_size": 3.3}, "LDA against r²SCAN+rVV10": {"on_each_member's_sign": {"agree": 7, "disagree": 0}, "on_each_pair's_order": {"agree": 21, "disagree": 0}, "mean_difference": 2.81, "mean_absolute_difference_as_percent_of_the_mean_size": 2.0, "mean_absolute_difference_in_changes_between_members_as_percent_of_their_mean_size": 5.0}}}]}